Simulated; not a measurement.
{"formula": "ScFe6Ge4", "space_group": "R-3m", "property": "altermagnetism and spin splitting", "method": {"name": "r²SCAN", "program": "dft", "known_error": "Its classing of a given order agreed with a second analysis for all 137 antiferromagnets in our tests, so it is as sure as the calculated order and structure."}, "notes": ["The remaining notes are on the crystal's structure and ground state.", "r²SCAN can give a metal moments that are too large, or that the real one lacks, and can choose the wrong order."], "values": {"is_altermagnet": false, "largest_spin_moment_within_a_sphere_μB": 2.71, "best_other_order_less_best_altermagnet_meV_per_magnetic_atom": -312}, "structure": {"cell": {"a": 5.095, "c": 19.978}, "sites": [["Sc", "3a", 0, 0, 0], ["Fe", "18h", 0.1623, 0.8377, 0.4368], ["Ge", "6c", 0, 0, 0.1306], ["Ge", "6c", 0, 0, 0.333]], "relaxed_in": "r²SCAN", "starting_structure": "a calculated one from the Materials Cloud three-dimensional crystals database, as copied in the data set Massive Atomic Diversity"}, "ground_state": {"method": "r²SCAN", "program": "dft", "energy_above_hull_meV_per_atom": 0, "magnetic_order": "antiferromagnetic"}, "notes_on_the_results": {"notes": ["In the calculated order, spins are parallel out to 3.91 Å, and opposed in all of the Fe–Fe pairs at 4.13 Å and in none at 4.41 Å. The real crystal's pattern can be another.", "It isn't an altermagnet, since a translation takes one spin's atoms to the other's, which makes the two spins' bands the same at every k-point. Of the orders that were searched, the best altermagnet lies 312 meV per Fe higher. That compares the best order of each sort on the structure and k-points of the search's rougher runs, and so leaves out what each gains by relaxing."]}}